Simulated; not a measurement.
{"formula": "Cs2CeS3", "space_group": "Cmcm", "property": "refractive index and optical absorption", "method": {"name": "r²SCAN+rVV10 by independent particles, moved to HSE06's gap, without excitons, local fields, phonons or spin–orbit coupling", "program": "dft", "known_error": "In our tests on 54 crystals with direct gaps over 1.2 eV, it missed the refractive index measured below the gap by 3% on average, while Abbe numbers were about a quarter too high, and absorption near the edge was often only half the measured."}, "notes": ["r²SCAN+rVV10 misplaces the f levels of Ce, so the transitions from or to them are unreliable.", "The onsets share the error of HSE06's gap. In our three tests on gaps that end in an empty f level, HSE06 without spin–orbit coupling lay 0 to 1.1 eV above the measured optical gap.", "Coordinates of k are in the reciprocal axes of the conventional cell.", "The remaining notes are on the crystal's structure and ground state.", "r²SCAN leaves the 4f electron of trivalent Ce at the Fermi level, which can make an insulator a metal. A partly filled 4f shell has several states in r²SCAN, and a calculation can end in one that is up to 0.1 eV per atom above the lowest.", "The gap in r²SCAN+rVV10 is typically 20 to 30% too narrow, by our tests."], "caution": "Some of these results are doubtful; see the notes after them.", "values": {"refractive_index_at_long_wavelengths": 2.11, "electronic_permittivity": 4.45, "refractive_index_at_589_nm": 2.41, "refractive_index_at_589_nm_by_polarisation": {"along a": 2.2, "along b": 2.45, "along c": 2.55}, "birefringence_at_long_wavelengths": 0.147, "birefringence_at_589_nm": 0.353, "abbe_number": null, "onset_of_direct_absorption_at_1_per_μm_eV": 2.32, "onset_above_band_gap_eV": 0.03, "onset_of_direct_absorption_at_10_per_μm_eV": 2.52, "direct_absorption_at_589_nm_per_μm": 0, "efficiency_of_an_ideal_solar_cell_0.5_μm_thick_by_direct_absorption_percent": 15.9}, "structure": {"cell": {"a": 12.908, "b": 9.283, "c": 7.364}, "sites": [["Cs", "8g", 0.1588, 0.1608, 0.25], ["Ce", "4c", 0, 0.5895, 0.25], ["S", "4c", 0, 0.8598, 0.25], ["S", "8e", 0.3619, 0, 0]], "relaxed_in": "r²SCAN+rVV10", "starting_structure": "a calculated one from the Alexandria database"}, "ground_state": {"method": "r²SCAN+rVV10", "program": "dft", "energy_above_hull_meV_per_atom": 65, "magnetic_order": "none"}, "notes_on_the_results": {"notes": ["Every transition is moved up by 0.87 eV, which makes the least direct gap 2.29 eV, as in HSE06. That is also its band gap.", "The transition across r²SCAN+rVV10's least direct gap, at the zone-boundary point k = (1, 0, 0), is weak: its Kane energy 2|p|²/m is 0.06 eV, as a mean over polarisations (0.00 along a, 0.09 along b and 0.09 along c). That is summed over the 5 transitions within about 0.03 eV of the lowest. No transition at that point up to 3.0 eV higher has a mean Kane energy of 1 eV.", "Some polarisation reaches 1 per μm at 2.30 eV, and at 2.44 eV all of them do, a spread of 0.14 eV. By axis, it is first reached at 2.44 eV along a, 2.30 eV along b and 2.31 eV along c.", "Up to 9 eV, the mean ε₂, smoothed by 0.1 eV, has 5 peaks, of which the lowest in energy and the most prominent are 4.6 at 2.9 eV, 1.7 at 4.7 eV, 5.5 at 6.3 eV and 4.6 at 7.8 eV.", "The mean index rises by 0.8385 from 656 to 486 nm, for an Abbe number of 1.7, which doesn't count, since the crystal absorbs at or near those wavelengths.", "Sunlight (AM1.5G) offers 9.1 mA/cm² above the band gap of 2.29 eV, of which a film 500 nm thick on a mirror, with no reflection at its front, absorbs 8.7. With only the radiative loss of a perfect absorber with that gap, a film's efficiency would be 15.9%.", "Spin–orbit coupling, which is left out, narrows the least direct gap by 0.14 eV, and may move the onsets by as much.", "The remaining notes are on the crystal's structure and ground state.", "Its Ce comes out tetravalent, with no moment, which is doubtful in a compound without N, O, F or Cl: in our tests Ce was trivalent in all 30 such compounds that had a gap and a measured structure, though most of their formulas ask for that. So the real crystal, if it exists, may have moments on Ce, and then a narrower gap or none, whatever the method's usual error."]}, "run_times": {"this_property": ["HSE06 single point with band energies (12 atoms, 36 k-points, bands at 5 k-points): 5.0 min on 16 vCPUs (AMD EPYC).", "r²SCAN+rVV10 single point with independent-particle optics (12 atoms, 36 k-points, 147 bands, k·p interpolation between the k-points): 97 s on 4 vCPUs (Intel Xeon).", "r²SCAN+rVV10 single point with independent-particle optics (12 atoms, 36 k-points, 1 k-point for the optics, 45 empty bands): 59 s on 4 vCPUs (Intel Xeon).", "Together these used 90 vCPU-minutes."]}}